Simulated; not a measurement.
{"formula": "TlIF4", "space_group": "C2/c", "property": "relaxed structure and formation energy", "method": {"name": "r²SCAN", "program": "our DFT code", "known_error": "On oxides and halides in our tests, it missed measured formation enthalpies by 0.07 eV per atom and volumes by 1% on average. Its competing phases and elements may have used any of our builds. Put on one zero, their energies agreed within 0.13 meV per atom in nine of ten, but about one magnetic run in fifty ended in another state."}, "notes": ["The values with spin–orbit coupling rest on a further run, with no atom moved. All the others leave it out. In our tests on six compounds, our DFT code and VASP differed by 0.01 eV per atom on average in the coupling's effect on the formation energy.", "The hull is built from a list of measured and predicted phases of these elements, in the same method. Most of those were relaxed by a learned potential and then loosely by DFT, which in a few left the potential's cell as it was.", "Without spin–orbit coupling, which lowers free atoms of Tl, Pb, Bi and Po, the cohesive energy is too high.", "A label such as F1 counts that element's sites, in the structure's order.", "The formation energy is relative to hcp Tl, solid I₂ and F₂ molecules.", "Our list of phases has no other structure of this formula, so none was compared.", "The gap of a halide in r²SCAN is typically 25 to 35% too narrow, by our tests."], "caution": "Some of these results are doubtful; see the notes after them.", "structure": {"cell": {"a": 13.175, "b": 4.484, "c": 9.19, "beta": 103.6}, "sites": [["Tl", "4e", 0, 0.0911, 0.25], ["I", "4c", 0.25, 0.25, 0], ["F", "8f", 0.131, 0.0203, 0.0557], ["F", "8f", 0.1404, 0.4523, 0.8353]], "relaxed_in": "r²SCAN", "before_relaxation": {"source": "a calculated one from the Alexandria database", "space_group": "C2/c", "cell": {"a": 13.4, "b": 5.364, "c": 8.629, "beta": 107.09}, "sites": [["Tl", "4e", 0, 0.1739, 0.25], ["I", "4c", 0.25, 0.25, 0], ["F", "8f", 0.1266, 0.0623, 0.0441], ["F", "8f", 0.1441, 0.4524, 0.8252]]}}, "values": {"formation_energy_eV_per_atom": -1.62, "energy_above_hull_meV_per_atom": 66, "cohesive_energy_eV_per_atom": 2.76, "band_gap_eV": 3.32, "gap_is_direct": false, "least_direct_gap_eV": 3.39, "density_g_per_cm3": 5.13, "volume_Å3_per_atom": 21.99, "magnetic_order": "none", "formation_energy_with_spin_orbit_eV_per_atom": -1.587, "band_gap_with_spin_orbit_eV": 3.24, "least_direct_gap_with_spin_orbit_eV": 3.31, "dimensions_of_bonding": 3, "is_polar": false, "nearest_neighbours_Å": {"I–F": 2.04, "Tl–F": 2.75}, "neighbours": {"Tl": "8 F at 2.75 to 3.05 Å [distorted TlF₈ cube]", "I": "4 F at 2.04 Å [IF₄ square]", "F1": "1 I at 2.04 Å and 2 Tl at 2.78 and 2.97 Å", "F2": "1 I at 2.04 Å and 2 Tl at 2.75 and 3.05 Å"}, "lowest_mixture_of_other_formulas": [{"formula": "Tl2F5", "space_group": "P6_3mc", "share_of_atoms": 0.583, "formation_energy_eV_per_atom": -2.025, "structure_is_by_analogy": true}, {"formula": "IF5", "space_group": "C2/c", "share_of_atoms": 0.3, "formation_energy_eV_per_atom": -1.686, "structure_is_from": "the Materials Project"}, {"formula": "I2", "share_of_atoms": 0.117}], "energy_above_that_mixture_meV_per_atom": 66}, "notes_on_the_results": {"notes": ["DFT reaches this structure both by itself and after a learned potential has taken the relaxation's first steps. No distortion of lower symmetry was looked for, except any that an order of spins or orbitals brings, so the crystal may be unstable against one.", "The crystal's relaxation moved far from the starting structure.", "Through its 8 F, Tl shares edges with 4 Tl and 2 I, and corners with 4 I. Through its 4 F, I shares edges with 2 Tl, and corners with 4 Tl.", "No moments survive from a start with parallel spins.", "The band gap is indirect, from a point near k = (0.07, 0.48, −0.01) to Γ. The least direct gap lies at a point near k = (0, 0.5, 0). Here k is in the reciprocal axes of the conventional cell."]}, "run_times": {"relaxation_and_ground_state": ["The learned potential PET-MAD, first guess at the structure, which DFT may not use (12 atoms): 14 s on 4 vCPUs (AMD EPYC).", "Our DFT code, r²SCAN single point, 3 runs (12 atoms): from 6 s (30 k-points) to 25 s (36 k-points, spin-polarised) on 4 vCPUs (Intel Xeon), summing to 48 s.", "Our DFT code, r²SCAN relaxation, 3 runs (12 atoms): from 17 s (30 k-points, 10 steps) to 42 s (36 k-points, 10 steps) on 4 vCPUs (Intel Xeon), summing to 96 s.", "Our DFT code, r²SCAN relaxation (12 atoms, 162 k-points, 2 steps): 7 s on 16 vCPUs (AMD EPYC).", "Our DFT code, r²SCAN single point with band energies (12 atoms, 36 k-points, bands at 86 k-points): 8 s on 16 vCPUs (AMD EPYC).", "Our DFT code, r²SCAN single point with band energies, 2 runs (12 atoms, 36 k-points): 9 s (bands at 15 k-points) and 13 s (bands at 42 k-points) on 4 vCPUs (Intel Xeon).", "Our DFT code, r²SCAN+SOC single point with band energies (12 atoms, 30 k-points, bands at 12 k-points): 6 s on 16 vCPUs (AMD EPYC).", "Together these used 18 vCPU-minutes."]}}